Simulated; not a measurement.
{"formula": "In3VCl6", "space_group": "P2_1/c", "property": "relaxed structure and formation energy", "method": {"name": "r²SCAN+U+rVV10 (U = 1 eV on V)", "program": "dft", "known_error": "On oxides and halides with a U in our tests, it missed measured formation enthalpies by 0.03 eV per atom and volumes by 2% on average. Its competing phases and elements may have used any of our builds. Put on one zero, their energies agreed within 0.13 meV per atom in nine of ten, but about one magnetic run in fifty ended in another state."}, "notes": ["A learned potential took the relaxation's first steps, and DFT finished it. No distortion of lower symmetry was looked for, except any that an order of spins or orbitals brings, so the crystal may be unstable against one.", "The hull is built from a list of measured and predicted phases of these elements, in the same method. Most of those were relaxed by a learned potential and then loosely by DFT, which in a few left the potential's cell as it was.", "The energies of the metals with a U, and of O₂, F₂ and Cl₂, each have a shift that is fitted to measured formation enthalpies.", "A label such as In1 counts that element's sites, in the structure's order.", "The formation energy is relative to fcc In, V's fitted energy and Cl₂'s fitted energy.", "Our list of phases has no other structure of this formula, so none was compared.", "In our tests on five chlorides and bromides, the gap in r²SCAN with a U was up to 1.5 eV too narrow.", "r²SCAN+U+rVV10 can choose the wrong magnetic order, or give one to a crystal that really has none."], "caution": "Some of these results are doubtful; see the notes after them.", "values": {"formation_energy_eV_per_atom": -1.163, "energy_above_hull_meV_per_atom": 86, "band_gap_eV": 0.56, "gap_is_direct": false, "least_direct_gap_eV": 0.58, "density_g_per_cm3": 3.83, "volume_Å3_per_atom": 26.38, "magnetic_order": "ferromagnetic", "kind_of_order_is_decided_in_this_method": false, "net_moment_μB_per_formula_unit": 2.0, "dimensions_of_bonding": 3, "is_polar": false, "nearest_neighbours_Å": {"V–Cl": 2.38, "In–Cl": 2.97}, "neighbours": {"In1": "6 Cl (2 at 3.02, 2 at 3.29 and 2 at 3.34 Å) and 2 In at 3.47 Å", "In2": "7 Cl at 2.97 to 3.46 Å and 1 In at 3.47 Å [2 more Cl at 4.03 to 4.15 Å]", "V": "6 Cl (2 at 2.38, 2 at 2.39 and 2 at 2.41 Å) [VCl₆ octahedron]", "Cl1": "1 V at 2.39 Å and 4 In at 2.97 to 3.46 Å", "Cl2": "1 V at 2.38 Å and 3 In (1 at 3.00, 1 at 3.30 and 1 at 3.34 Å)", "Cl3": "1 V at 2.41 Å and 3 In (1 at 2.99, 1 at 3.02 and 1 at 3.15 Å)"}, "lowest_mixture_of_other_formulas": [{"formula": "In7Cl9", "space_group": "Pa-3", "share_of_atoms": 0.667, "formation_energy_eV_per_atom": -1.074, "structure_is_from": "the Materials Project"}, {"formula": "VCl2", "space_group": "P-3m1", "share_of_atoms": 0.3, "formation_energy_eV_per_atom": -1.623, "structure_is_from": "the Materials Project"}, {"formula": "InCl3", "space_group": "C2/m", "share_of_atoms": 0.033, "formation_energy_eV_per_atom": -1.377, "structure_is_by_analogy": true}], "energy_above_that_mixture_meV_per_atom": 86}, "structure": {"cell": {"a": 6.493, "b": 8.526, "c": 10.766, "beta": 117.71}, "sites": [["In", "2a", 0, 0, 0], ["In", "4e", 0.199, 0.0765, 0.7579], ["V", "2d", 0.5, 0, 0.5], ["Cl", "4e", 0.1655, 0.1403, 0.4782], ["Cl", "4e", 0.2677, 0.7275, 0.9048], ["Cl", "4e", 0.4204, 0.0919, 0.27]], "relaxed_in": "r²SCAN+U+rVV10 (U = 1 eV on V)", "before_relaxation": {"source": "a calculated one from the Alexandria database", "space_group": "P2_1/c", "cell": {"a": 6.908, "b": 8.159, "c": 12.072, "beta": 120.72}, "sites": [["In", "2a", 0, 0, 0], ["In", "4e", 0.1997, 0.0702, 0.7324], ["V", "2d", 0.5, 0, 0.5], ["Cl", "4e", 0.182, 0.1536, 0.4749], ["Cl", "4e", 0.2713, 0.7427, 0.927], ["Cl", "4e", 0.3953, 0.0651, 0.2821]]}}, "notes_on_the_results": {"notes": ["Through its 6 Cl, In1 shares faces with 2 In, edges with 2 In, and corners with 4 In (In–Cl–In 101 to 117°) and 6 V. Through its 7 Cl, In2 shares a face with 1 In, edges with 4 In and 3 V, and corners with 6 In and 1 V. Through its 6 Cl, V shares edges with 6 In, and corners with 8 In.", "The magnetic order is undecided, since the lowest states are too close to rank with confidence.", "The gap depends on the order: in r²SCAN+U+rVV10 and on the same k-points, another state, with opposed spins and no net moment, has a gap that is 0.11 eV wider.", "Occupations of the d shells' natural orbitals, out of 1 for each spin, with U = 1 eV on V: V, majority 0.99 × 2, 0.31, 0.26, 0.19 and minority 0.23, 0.22, 0.10, 0.07, 0.06.", "The electrons with a U may settle in several states, and this is the lowest that a search found in this cell.", "The band gap is indirect, from a point near k = (0.21, 0, −0.57) to the zone-boundary point k = (0, 0.5, 0.5). Both edges of the gap belong to the majority spin. The least direct gap within one spin lies at a point near k = (0.21, 0, −0.57). Here k is in the reciprocal axes of the conventional cell."]}, "run_times": {"relaxation_and_ground_state": ["The learned potential PET-OMat, first guess at the structure, which DFT may not use (20 atoms): 9 s on 4 vCPUs (Intel Xeon).", "r²SCAN+U+rVV10 single point, 20 runs: from 12 s (20 atoms, 36 k-points, light settings) to 65 s (40 atoms, 24 k-points, spin-polarised, light settings) on 16 vCPUs, summing to 12 min.", "r²SCAN+U+rVV10 single point, 2 runs (20 atoms, 12 k-points, spin-polarised, light settings): 26 to 54 s each on 4 vCPUs (Intel Xeon).", "r²SCAN+U+rVV10 search for the lowest filling of the orbitals, 2 runs (20 atoms, 6 k-points, spin-polarised, light settings): 4.5 to 9.1 min each on 4 vCPUs (Intel Xeon).", "r²SCAN+U+rVV10 relaxation, 4 runs (spin-polarised): from 52 s (20 atoms, 72 k-points, 2 steps) to 3.2 min (20 atoms, 36 k-points, 12 steps) on 16 vCPUs (Intel Xeon), summing to 6.7 min.", "r²SCAN+U+rVV10 single point with band energies, 2 runs (20 atoms, 72 k-points, spin-polarised): 48 s (bands at 31 k-points) and 50 s (bands at 116 k-points) on 16 vCPUs (Intel Xeon).", "Together these used 6.4 vCPU-hours."]}}